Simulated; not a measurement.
{"formula": "Ru2HfSn", "space_group": "Fm-3m", "property": "Bader charges", "method": {"name": "r²SCAN, with Bader's analysis of the density", "program": "our DFT code", "known_error": "In our tests on over 100 crystals, our DFT code's and VASP's mean charges of an element differed by 0.01 e in the median, and by about 0.3 e at most, in perchlorates, where our DFT code's match a calculation with all the electrons."}, "notes": ["A Bader charge is not an oxidation state: in a salt it's usually smaller, and in an alloy it also counts how the atoms share the space.", "Our own script averages the atoms' charges, and gives any maximum of the density on a bond between two like atoms of a non-metal or metalloid to those atoms.", "Electrons between the atoms, as in an electride, count as an atom's unless the density has a maximum there.", "The values leave out spin–orbit coupling."], "caution": "The crystal's structure or ground state is in some doubt; see the notes after the results.", "structure": {"cell": {"a": 6.403}, "sites": [["Ru", "8c", 0.25, 0.25, 0.25], ["Hf", "4a", 0, 0, 0], ["Sn", "4b", 0.5, 0.5, 0.5]], "relaxed_in": "r²SCAN", "starting_structure": "a calculated one from the Open Quantum Materials Database"}, "values": {"mean_charges_e": {"Ru": -1.02, "Hf": 1.64, "Sn": 0.39}, "mean_basin_volumes_Å3": {"Ru": 18.5, "Hf": 12.4, "Sn": 16.2}}, "ground_state": {"method": "r²SCAN", "program": "our DFT code", "energy_above_hull_meV_per_atom": 0, "magnetic_order": "none"}, "notes_on_the_results": {"notes": ["The remaining notes are on the crystal's structure and ground state.", "The ground state's bands, in r²SCAN, touch or overlap only slightly, and that functional can close a real gap."]}, "run_times": {"this_property": ["Our DFT code, r²SCAN single point with Bader charges (4 atoms, 15×15×15 k-mesh): 17 s on 4 vCPUs (AMD EPYC)."]}}